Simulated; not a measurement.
{"formula": "V2OF7", "space_group": "Cm", "property": "piezoelectric response", "method": {"name": "r²SCAN+U+rVV10 (U = 1 eV on V), from the Berry phases and stresses of strained cells, the Born charges and the vibrations at Γ, at 0 K, with those charges from Berry phases, and with the electronic permittivity in HSE06, in its magnetic order", "program": "dft", "known_error": "In our tests of r²SCAN on three crystals like wurtzite, d₃₃ was 2 to 20% from the measured one, and a soft crystal's coefficients, or those whose electrons' and atoms' parts largely cancel, can be much further off; none of those tests was on a magnet."}, "notes": ["Perturbation theory here doesn't take r²SCAN with spin, so the electronic permittivity, on which k² and g rest in part, is HSE06's. In our tests HSE06's electronic permittivity was 5% below the measured one in MnO, and 7 to 25% below PBEsol+U's in four oxides.", "The coefficients are the independent ones of one domain, in Voigt's notation, with x along a and y in the plane of a and b. e is for a held strain, and d for a free crystal. Both change sign in the inverted crystal.", "The remaining notes are on the crystal's structure and ground state.", "In our tests on five chlorides and bromides, the gap in r²SCAN with a U was up to 1.5 eV too narrow. We have tested no fluoride, whose gap may be several eV too narrow.", "r²SCAN+U+rVV10 can choose the wrong magnetic order, or give one to a crystal that really has none.", "A U can give moments to a compound with one d electron that really has none, as it does the metal SrVO₃, and VO₂, whose ions really pair."], "caution": "The crystal's structure or ground state is in some doubt; see the notes after the results.", "values": {"largest_longitudinal_e_C_per_m2": 1.11, "largest_longitudinal_d_pC_per_N": 31.9, "largest_shear_d_pC_per_N": 29.0, "size_of_hydrostatic_d_pC_per_N": 30.9, "largest_longitudinal_g_mV_m_per_N": 185, "largest_thickness_coupling_k2_percent": 18.6, "largest_shear_thickness_coupling_k2_percent": 17.1, "largest_clamped_film_e31f_C_per_m2": 0.18, "largest_harvesting_figure_GPa": 0.85, "e_C_per_m2": {"e11": -0.33, "e12": 0.02, "e13": -0.33, "e15": 0.46, "e24": 0.02, "e26": 0.01, "e31": 0.3, "e32": -0.02, "e33": 0.31, "e35": -0.47}, "d_pC_per_N": null, "elastic_constants_GPa": {"C11": 15.8, "C12": 5.7, "C13": 5.2, "C22": 33.1, "C23": 4.7, "C33": 11.7, "C44": 1.5, "C55": 17.4, "C66": 1.8, "C15": -5.4, "C25": 0.9, "C35": -5.2, "C46": 1.1}}, "structure": {"cell": {"a": 9.655, "b": 5.97, "c": 6.713, "beta": 133.16}, "sites": [["V", "2a", 0, 0, 0], ["V", "2a", 0.0295, 0, 0.5396], ["O", "2a", 0.2203, 0, 0.8459], ["F", "2a", 0.1388, 0, 0.3848], ["F", "2a", 0.7896, 0, 0.9306], ["F", "2a", 0.8692, 0, 0.6156], ["F", "4b", 0.0725, 0.269, 0.0251], ["F", "4b", 0.4554, 0.2282, 0.4212]], "relaxed_in": "r²SCAN+U+rVV10 (U = 1 eV on V)", "starting_structure": "a calculated one from the Alexandria database"}, "ground_state": {"method": "r²SCAN+U+rVV10", "program": "dft", "energy_above_hull_meV_per_atom": 74, "magnetic_order": "ferromagnetic", "kind_of_order_is_decided_in_this_method": false}, "notes_on_the_results": {"notes": ["The longitudinal e is largest in size along (x, y, z) = (−0.71, 0.00, 0.70), at +1.11 C/m². Of that, +0.10 comes from the electrons with the atoms held, and +1.01 from the atoms' shifts, to which the vibration at 147 cm⁻¹ (74% F and 25% V, by kinetic energy) gives +1.18.", "A plate's most nearly longitudinal thickness vibration has a coupling k² of up to 18.6%, with the plate's normal along c, which is (x, y, z) = (−0.68, 0.00, 0.73). Along it, the static permittivity with the cell held is 16.1, and the stiffness against stretching is 37 GPa. A shear thickness vibration's k² is up to 17.1%, with the normal along (x, y, z) = (−0.15, 0.00, 0.99). Its motion is along (x, y, z) = (0.81, 0.00, −0.59), with an e of 0.72 C/m² in size and a stiffness at zero field of 25.3 GPa. The static permittivity along that normal is 11.3.", "In a film that its substrate holds in the plane, the transverse coefficient e₃₁,f, which is the charge on its faces for a stretch in the plane, is up to 0.18 C/m² in size, with the film's normal along (x, y, z) = (0.91, 0.00, 0.41). With that normal, e₃₁,f is −0.18 C/m² for a stretch along (x, y, z) = (−0.41, 0.00, 0.91), against +0.02 for one across that. Of the −0.18, −0.20 comes from the electrons with the atoms held, and +0.02 from the atoms' shifts. The harvesting figure e₃₁,f²/ε is up to 0.85 GPa, with the normal along (x, y, z) = (0.86, 0.00, 0.51), where e₃₁,f is 0.17 C/m² in size and the film's relative permittivity is 3.8.", "The strain coefficients d are too unsure to count one by one, since together they would change by more than a quarter with C₁₁, C₂₂, … C₆₆ each 1 GPa stiffer and the vibrations stiffer by their likely error. Most of that change comes from the elastic constants. The largest longitudinal d is less sensitive, and is 31.9 pC/N in size, with the field along (x, y, z) = (−0.64, 0.00, 0.77). A plate's largest voltage coefficient g is less sensitive, and is 185 mV m/N in size, with the field along (x, y, z) = (−0.49, 0.00, 0.87). The largest shear coefficient is less sensitive, and is 29.0 pC/N in size, with the field along (x, y, z) = (−0.67, 0.59, 0.44). The hydrostatic coefficient, which is the polarisation that an equal pressure on all sides gives, is less sensitive, and is 30.9 pC/N in size.", "A comparison in PBEsol, with a U of 2.4 eV on V, without dispersion forces, on the crystal relaxed again, gave no result. With the atoms free, the lowest eigenvalue of the elastic constants, which counts a shear's constant twice, is −4.4 GPa. That rests on the vibration at 8 cm⁻¹, a small error in which would change it greatly, so the calculation can't tell whether the crystal is mechanically stable. That relaxation, and any run in PBEsol with phonons or Berry phases, count in this record's times, but not in its values.", "The remaining notes are on the crystal's structure and ground state.", "Another structure of this formula, one from the Materials Project in space group Pc, lies 47 meV per atom below the crystal.", "The magnetic order is undecided, since the lowest states are too close to rank with confidence.", "The gap depends on the order: in r²SCAN+U+rVV10 and on the same k-points, another state, with opposed spins and no net moment, has a gap that is 0.11 eV wider."]}, "run_times": {"this_property": ["r²SCAN+U+rVV10 finite-difference Γ-point phonons with their ground state (10 atoms, 96 k-points, spin-polarised): 4.4 min on 16 vCPUs (Intel Xeon).", "r²SCAN+U+rVV10 single point with Berry-phase polarisation, 13 runs (10 atoms, 5×5×5 k-mesh, spin-polarised): 30 to 51 s each on 4 vCPUs (Intel Xeon), summing to 7.6 min.", "r²SCAN+U+rVV10 single point with Berry-phase polarisation, 33 runs (10 atoms, spin-polarised): from 9 s (5×5×5 k-mesh) to 40 s (6×6×6 k-mesh) on 16 vCPUs (Intel Xeon), summing to 9.3 min.", "HSE06 single point (10 atoms, 3×3×3 k-mesh, spin-polarised): 55 s on 16 vCPUs (Intel Xeon).", "HSE06 DFPT permittivity and Born charges with their ground state (10 atoms, 3×3×3 k-mesh, further k-points of its own for the field's response, spin-polarised): 3.9 min on 16 vCPUs (Intel Xeon).", "PBEsol+U single point, 4 runs (10 atoms, spin-polarised): from 4 s (3×3×3 k-mesh, light settings) to 6 s (4×4×4 k-mesh) on 4 vCPUs (AMD EPYC), summing to 20 s.", "PBEsol+U search for the lowest filling of the orbitals, 2 runs (10 atoms, spin-polarised, light settings): 3 s (16 k-points) and 13 s (3×3×3 k-mesh) on 4 vCPUs (AMD EPYC).", "PBEsol+U relaxation, 2 runs (10 atoms, spin-polarised): 8 s (48 k-points, 2 steps) and 36 s (4×4×4 k-mesh, 16 steps) on 4 vCPUs (AMD EPYC).", "PBEsol+U relaxation (10 atoms, 192 k-points, spin-polarised, 2 steps): 15 s on 16 vCPUs (Intel Xeon).", "PBEsol+U single point with band energies (10 atoms, 192 k-points, bands at 119 k-points, spin-polarised): 31 s on 16 vCPUs (Intel Xeon).", "PBEsol+U single point with band energies (10 atoms, 192 k-points, bands at 24 k-points, spin-polarised): 25 s on 4 vCPUs (Intel Xeon).", "PBEsol+U DFPT Γ-point phonons, permittivity and Born charges with their ground state (10 atoms, 84 k-points, further k-points of its own for the field's response, spin-polarised): 65 s on 16 vCPUs (Intel Xeon).", "PBEsol+U single point with Berry-phase polarisation, 5 runs (10 atoms, 6×6×6 k-mesh, spin-polarised): 78 to 82 s each on 4 vCPUs (Intel Xeon), summing to 6.6 min.", "PBEsol+U single point with Berry-phase polarisation, 4 runs (10 atoms, 6×6×6 k-mesh, spin-polarised): 20 to 47 s each on 16 vCPUs (Intel Xeon), summing to 2.1 min.", "Together these used 7.1 vCPU-hours."]}}